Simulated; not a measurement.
{"formula": "La2TiO5", "space_group": "Pnma", "property": "core-level binding energy in X-ray photoemission", "of": {"line": "Ti 2p3/2"}, "method": {"name": "HSE06 without the valence electrons' spin–orbit coupling, with a core electron taken out of one atom in a supercell of 96 atoms, and the valence electrons relaxed (ΔSCF)", "program": "dft", "known_error": "In our tests without moments, this calculation in HSE06 missed 25 measured lines of B to Ti by 0.45 eV on average, mostly on the low side."}, "notes": ["The hole leaves the supercell charged. The DFT code adds 0.42 eV for its periodic images, with the electrons' permittivity of 4.1 to 4.4 that it gives in r²SCAN.", "Counted from the valence band's top, an energy tells as much of that top as of the atom's charge, and a spectrum that is counted from the Fermi level would lie higher.", "The energies are the calculation's own, with no measured line to set their scale. In the supercell, the DFT code's search for a lower state of the electrons was off. Satellites, vibrations and surfaces are left out.", "The remaining notes are on the crystal's structure and ground state.", "In a wide-gap oxide of Ti, V, Nb, Ta, Mo or W, the gap in r²SCAN is typically 0 to 15% below the measured edge of absorption, by our tests."], "values": {"binding_energy_from_the_valence_band_top_eV": 454.86, "counted_from": "the valence band's top"}, "structure": {"cell": {"a": 11.038, "b": 3.929, "c": 11.431}, "sites": [["La", "4c", 0.096, 0.25, 0.2157], ["La", "4c", 0.1364, 0.25, 0.5608], ["Ti", "4c", 0.1935, 0.25, 0.8722], ["O", "4c", 0.0385, 0.25, 0.8299], ["O", "4c", 0.2264, 0.25, 0.0337], ["O", "4c", 0.2618, 0.25, 0.3758], ["O", "4c", 0.2811, 0.25, 0.7298], ["O", "4c", 0.4915, 0.25, 0.102]], "relaxed_in": "r²SCAN", "starting_structure": "a measured one from the Crystallography Open Database"}, "ground_state": {"method": "r²SCAN", "program": "dft", "energy_above_hull_meV_per_atom": 0, "magnetic_order": "none"}, "notes_on_the_results": {"notes": ["The same calculation in plain r²SCAN gives 457.76 eV. Part of that difference is the core's own, and alike in all of the element's crystals."]}, "run_times": {"this_property": ["HSE06 single point (32 atoms, 12 k-points): 35 s on 16 vCPUs (AMD EPYC).", "r²SCAN DFPT permittivity and Born charges with their ground state (32 atoms, 20 k-points, further k-points of its own for the field's response): 28 s on 16 vCPUs (AMD EPYC).", "pydefect, image-charge correction: 2 s on 4 vCPUs (Intel Xeon).", "HSE06 ΔSCF core-level binding energy from a ground state and a spin-polarised core-hole run (96 atoms, 4 k-points): 46 min on 32 vCPUs (Intel Xeon).", "r²SCAN single point (32 atoms, 12 k-points): 16 s on 4 vCPUs (AMD EPYC).", "r²SCAN ΔSCF core-level binding energy from a ground state and a spin-polarised core-hole run (96 atoms, 4 k-points): 2.9 min on 16 vCPUs (AMD EPYC).", "Together these used 25 vCPU-hours."]}}